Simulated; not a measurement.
{"formula": "AgSn4", "space_group": "P4/nbm", "property": "plasma frequency and Fermi velocity", "method": {"name": "r²SCAN", "program": "The DFT code and BoltzTraP2 26.3.1", "known_error": "In our tests on 28 metals, its plasma frequencies missed the measured ones by 13% in the median and were mostly too high, most of all in the magnets Fe and FeSn, at 1.7 and 2.6 times the measured."}, "notes": ["BoltzTraP2 interpolated the bands from 3465 irreducible k-points. The sums over the Fermi surface are at 300 K, without spin–orbit coupling. The plasma frequency is Drude's, unscreened. All electrons are taken to have one mean free path λ, which isn't calculated. Correlations that make electrons heavier are left out.", "The remaining notes are on the crystal's structure and ground state.", "r²SCAN puts grey tin, the reference for Sn, about 0.1 eV per atom too far below white tin, the metal (against the real difference in Mehl et al., arXiv:2010.07168). So a metal's formation energy can be about 0.1 eV too high for each Sn atom, as our fit to measured intermetallics also finds, with a wide scatter. That changes its energy above the hull only where elemental Sn is a competing phase."], "structure": {"origin_choice": 2, "cell": {"a": 6.476, "c": 6.175}, "sites": [["Ag", "2a", 0.25, 0.25, 0], ["Sn", "8m", 0.0679, 0.9321, 0.2766]], "relaxed_in": "r²SCAN", "starting_structure": "a calculated one, made by putting other elements into a structure from the Materials Project or the Crystallography Open Database and relaxing it with the learned potential PET-OMat"}, "values": {"plasma_frequency_eV": 6.56, "rms_fermi_velocity_1e5_m_per_s": 9.51, "resistivity_times_mean_free_path_1e-16_ohm_m2": 11.8, "lowest_plasma_frequency_eV": 6.5, "highest_plasma_frequency_eV": 6.58, "resistivity_times_mean_free_path_along_best_axis_1e-16_ohm_m2": 11.5, "resistivity_times_mean_free_path_along_worst_axis_1e-16_ohm_m2": 12.0}, "ground_state": {"method": "r²SCAN", "program": "dft", "energy_above_hull_meV_per_atom": 151, "magnetic_order": "none"}, "notes_on_the_results": {"notes": ["The plasma frequency is 6.58 eV in the ab plane and 6.50 along c, with a root mean square of 6.56. On their own k-mesh, these sums have 0.47 states per eV and atom at the Fermi level.", "The resistivity times λ is 12.0 × 10⁻¹⁶ Ω m² in the ab plane and 11.5 along c, with a harmonic mean of 11.8."]}, "run_times": {"this_property": ["r²SCAN single point with band energies (10 atoms, 180 k-points, bands at 42 k-points): 16 s on 4 vCPUs (AMD EPYC).", "r²SCAN single point with band energies, 12 runs (10 atoms, 180 k-points): from 8 s (bands at 90 k-points) to 44 s (bands at 1,320 k-points) on 16 vCPUs (AMD EPYC), summing to 4.6 min.", "BoltzTraP2, band interpolation and Boltzmann transport, 5 runs (10 atoms, 8 bands): from 8 s (42 irreducible k-points) to 25 s (1,320 irreducible k-points) on 4 vCPUs (Intel Xeon), summing to 78 s.", "BoltzTraP2, band interpolation and Boltzmann transport (10 atoms, 8 bands, 3,465 irreducible k-points): 76 s on 32 vCPUs (AMD EPYC).", "Together these used 2.0 vCPU-hours."]}}